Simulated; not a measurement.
{"formula": "CsTlBe2F8", "space_group": "C2/m", "property": "orbital make-up of the electronic states", "method": {"name": "r²SCAN, with Löwdin's projections of the states", "program": "our DFT code", "known_error": "In our tests on 61 crystals, our DFT code and VASP agreed within 0.05 eV on a centre and 1 point on a share nine times in ten, but another choice of orbitals often changes a share by 10 to 60% of itself, and typically moves a centre by 0.1 eV, or by 0.3 for an early metal's d and 0.7 for a metal's p."}, "notes": ["Our DFT code projects the states on free atoms' orbitals, made orthogonal by Löwdin's method, and our own script averages over energy, so counts and shares are approximate.", "A shell's centre is the mean energy of the middle 80% of its filled states, over all its element's atoms, and its marks are the means around their 10% and 90% points. Its count includes its share of the bonds, so a formally empty shell has one too.", "What a shell has below the lowest energy that is counted, as in the 2s bands of N, O and F, is left out, so its count can be short.", "Energies are from the valence-band top, and states are counted down to −12 eV, or −17 for Cs 5p and Tl 6s. A shell may have gaps between its marks, so its centre is a mean and needn't be a level. Weight in a distant band can pull a mark far out, and the centre too.", "The shares of the highest filled and the lowest empty state are means over any states that are degenerate with them. Those within 0.3 eV can differ, since a flatter band nearby can outweigh that state.", "The rest of the states lies in shells that aren't named, such as most elements' outer s, or in no orbital, as between the atoms. Most metals' empty p shells aren't projected on, so their neighbours' counts and shares take in part of that weight.", "The empty d shell of Cs isn't projected on, so the other atoms' shares take in part of that weight.", "These states are calculated without spin–orbit coupling, which would split Cs 5p and Tl 6p.", "The remaining notes are on the crystal's structure and ground state.", "The gap of a halide in r²SCAN is typically 25 to 35% too narrow, by our tests."], "values": {"filled_shells": {"Cs 5p": {"electrons_per_atom": 5.9, "centre_eV": -3.81, "lower_mark_eV": -4.0, "upper_mark_eV": -2.5}, "Tl 6s": {"electrons_per_atom": 0.6, "centre_eV": -5.47, "lower_mark_eV": -5.7, "upper_mark_eV": -3.8}, "Tl 6p": {"electrons_per_atom": 0.5, "centre_eV": -3.34, "lower_mark_eV": -4.3, "upper_mark_eV": -1.8}, "F 2p": {"electrons_per_atom": 5.6, "centre_eV": -1.8, "lower_mark_eV": -4.1, "upper_mark_eV": -0.2}}, "shares_within_0.3_eV_of_the_valence_band_top_percent": {"F 2p": 97, "the rest": 3}, "shares_within_0.3_eV_of_the_conduction_band_bottom_percent": {"Tl 6s": 54, "F 2p": 27, "Tl 6p": 1, "the rest": 18}, "shares_of_the_highest_filled_state_percent": {"F 2p": 96, "the rest": 4}, "shares_of_the_lowest_empty_state_percent": {"Tl 6s": 52, "F 2p": 25, "the rest": 23}}, "structure": {"cell": {"a": 8.258, "b": 5.466, "c": 8.759, "beta": 96.75}, "sites": [["Cs", "2a", 0, 0, 0], ["Tl", "2c", 0, 0, 0.5], ["Be", "4i", 0.3869, 0, 0.6994], ["F", "4i", 0.2629, 0, 0.5481], ["F", "4i", 0.3187, 0, 0.8482], ["F", "8j", 0.0026, 0.2671, 0.3167]], "relaxed_in": "r²SCAN", "starting_structure": "a calculated one from the Alexandria database"}, "ground_state": {"method": "r²SCAN", "program": "our DFT code", "energy_above_hull_meV_per_atom": 29, "magnetic_order": "none"}, "notes_on_the_results": {"notes": ["The highest energy at which Cs 5p holds most of the states is −3.72 eV, with no empty range between that and the next filled states."]}, "run_times": {"this_property": ["Our DFT code, r²SCAN single point with density of states (12 atoms, 108 k-points, 1,008-point k-mesh for the density of states): 18 s on 16 vCPUs (Intel Xeon)."]}}